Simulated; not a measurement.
{"formula": "LiCrGeTe3", "space_group": "P2_1/m", "property": "effective masses", "method": {"name": "r²SCAN+rVV10 without spin–orbit coupling or phonons, as the bare bands' conductivity masses, averaged over each edge's carriers at 300 K", "program": "The DFT code and BoltzTraP2 26.3.1", "known_error": "We have no test on magnets, whose masses depend strongly on the functional."}, "notes": ["The layers lie in the ab plane.", "A carrier's mass is the harmonic mean over directions.", "The distance to the next band is the least at one k-point, among the states within 0.1 eV of the edge.", "Spin–orbit coupling on its heavy atoms can change the masses markedly.", "The moments are held in their order, which a real crystal may have lost at 300 K. Another order, even of nearly the same energy, can halve or double a heavy mass.", "The remaining notes are on the crystal's structure and ground state.", "Without a U, the gap in r²SCAN+rVV10 of a compound with moments on an open d shell can be several times too narrow.", "With spin–orbit coupling a gap in r²SCAN+rVV10 is usually too narrow, so it needn't be nearer the real one than the gap without.", "r²SCAN+rVV10 can choose the wrong magnetic order, or give one to a crystal that really has none."], "caution": "Some of these results are doubtful; see the notes after them.", "values": {"electron_mass_mₑ": 0.95, "electron_masses_by_direction_mₑ": {"along b": 0.54, "at 20° from c": 0.9, "at 20° from the normal to the bc plane": 5.3}, "electron_mass_within_layers_mₑ": 0.88, "electron_density_of_states_mass_mₑ": 2.2, "effective_density_of_conduction_states_at_300_K_per_cm3": 7.9e+19, "distance_to_the_next_conduction_band_of_its_spin_eV": 0.13, "hole_mass_mₑ": 0.76, "hole_masses_by_direction_mₑ": {"at 2° from a": 0.4, "along b": 1.0, "at 2° from the normal to the ab plane": 2.0}, "hole_mass_within_layers_mₑ": 0.58, "hole_density_of_states_mass_mₑ": 1.0, "effective_density_of_valence_states_at_300_K_per_cm3": 2.6e+19, "distance_to_the_next_valence_band_of_its_spin_eV": 0.11}, "structure": {"cell": {"a": 6.601, "b": 4.03, "c": 11.5, "beta": 99.3}, "sites": [["Li", "2e", 0.0362, 0.25, 0.1496], ["Cr", "2e", 0.5406, 0.25, 0.1539], ["Ge", "2e", 0.3852, 0.25, 0.5525], ["Te", "2e", 0.2607, 0.25, 0.9475], ["Te", "2e", 0.6688, 0.25, 0.7502], ["Te", "2e", 0.8315, 0.25, 0.3608]], "relaxed_in": "r²SCAN+rVV10", "starting_structure": "a calculated one from the Open Quantum Materials Database"}, "ground_state": {"method": "r²SCAN+rVV10", "program": "dft", "energy_above_hull_meV_per_atom": 39, "magnetic_order": "antiferromagnetic"}, "notes_on_the_results": {"notes": ["The real crystal may be a metal, without these band edges.", "The magnetic cell is twice as large as the crystal's primitive cell. That folds the bands, so the next band can be the same one, brought from another wavevector.", "The remaining notes are on the crystal's structure and ground state.", "The ground state's band edges weren't searched for again with spin–orbit coupling, so its gap with that may be too wide."]}, "run_times": {"this_property": ["r²SCAN+rVV10 single point with band energies, 5 runs (24 atoms, 70 k-points, spin-polarised): from 40 s (bands at 33 k-points) to 11 min (bands at 320 k-points) on 16 vCPUs (Intel Xeon), summing to 26 min.", "BoltzTraP2, band interpolation and Boltzmann transport (24 atoms, 16 bands, 484 irreducible k-points): 6 s on 4 vCPUs (AMD EPYC).", "Together these used 6.9 vCPU-hours."]}}